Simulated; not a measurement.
{"formula": "Cd2Sb2O7", "space_group": "Fd-3m", "property": "infrared spectrum", "method": {"name": "r²SCAN, from the harmonic vibrations at Γ and the Born charges", "program": "dft", "known_error": "In our tests of r²SCAN on 200 measured infrared and Raman lines of 41 crystals, half of the frequencies were within 1.6% and nine in ten within 7%, soft ones worst, but no intensity was compared with a measurement."}, "notes": ["By symmetry, the optical modes are A1g + Eg + 4T2g, seen in Raman spectra alone; 7T1u, seen in infrared spectra alone; and 3A2u + 3Eu + 2T1g + 4T2u, seen in neither.", "Only a few kinds of bond are examined in naming a mode's motion, so it may also stretch others.", "The lines are at their harmonic, transverse frequencies. Stability away from Γ wasn't calculated. Intensities are areas, averaged over directions and for a mole of the formula as it's written. A relative one has the largest as 100, and is null where symmetry forbids the line. Only the main shares of the kinetic energy are given.", "The values leave out spin–orbit coupling.", "The remaining notes are on the crystal's structure and ground state.", "The gap of an oxide of Zn, Cd, In or tetravalent Sn in r²SCAN is often half the real one."], "caution": "Some of these results are doubtful; see the notes after them.", "structure": {"origin_choice": 2, "cell": {"a": 10.299}, "sites": [["Cd", "16c", 0, 0, 0], ["Sb", "16d", 0.5, 0.5, 0.5], ["O", "8a", 0.125, 0.125, 0.125], ["O", "48f", 0.4271, 0.125, 0.125]], "relaxed_in": "r²SCAN", "starting_structure": "a calculated one from the Materials Project"}, "values": {"infrared_active_lines": 7, "strongest_line_cm-1": 706, "its_intensity_km_per_mol": 2852, "total_intensity_km_per_mol": 7839, "highest_polar_longitudinal_frequency_cm-1": 785, "lines": [{"frequency_cm-1": 79, "symmetry": "T2u", "relative_intensity": null, "raman_active": false, "kinetic_energy": "Cd 99%"}, {"frequency_cm-1": 93, "symmetry": "T1u", "relative_intensity": 3, "raman_active": false, "kinetic_energy": "Cd 56%, Sb 34%"}, {"frequency_cm-1": 96, "symmetry": "Eu", "relative_intensity": null, "raman_active": false, "kinetic_energy": "Cd 89%"}, {"frequency_cm-1": 118, "symmetry": "T1u", "relative_intensity": 5, "raman_active": false, "kinetic_energy": "Cd 93%"}, {"frequency_cm-1": 155, "symmetry": "T2u", "relative_intensity": null, "raman_active": false, "kinetic_energy": "Sb 86%"}, {"frequency_cm-1": 194, "symmetry": "Eu", "relative_intensity": null, "raman_active": false, "kinetic_energy": "Sb 51%, O 39%"}, {"frequency_cm-1": 207, "symmetry": "T1g", "relative_intensity": null, "raman_active": false, "kinetic_energy": "O 100%"}, {"frequency_cm-1": 209, "symmetry": "A2u", "relative_intensity": null, "raman_active": false, "kinetic_energy": "Cd 100%"}, {"frequency_cm-1": 227, "symmetry": "T1u", "relative_intensity": 48, "raman_active": false, "kinetic_energy": "Sb 61%, O 37%"}, {"frequency_cm-1": 269, "symmetry": "T2u", "relative_intensity": null, "raman_active": false, "kinetic_energy": "O 92%"}, {"frequency_cm-1": 287, "symmetry": "T2g", "relative_intensity": null, "raman_active": true, "kinetic_energy": "O 100%"}, {"frequency_cm-1": 340, "symmetry": "T1u", "relative_intensity": 8, "raman_active": false, "kinetic_energy": "O 82%, Sb 16%"}, {"frequency_cm-1": 340, "symmetry": "A2u", "relative_intensity": null, "raman_active": false, "kinetic_energy": "Sb 100%"}, {"frequency_cm-1": 351, "symmetry": "T2g", "relative_intensity": null, "raman_active": true, "kinetic_energy": "O 100%"}, {"frequency_cm-1": 353, "symmetry": "Eg", "relative_intensity": null, "raman_active": true, "kinetic_energy": "O 100%"}, {"frequency_cm-1": 383, "symmetry": "T1u", "relative_intensity": 83, "raman_active": false, "kinetic_energy": "O 79%"}, {"frequency_cm-1": 451, "symmetry": "T1u", "relative_intensity": 28, "raman_active": false, "kinetic_energy": "O 74%, Sb 24%"}, {"frequency_cm-1": 463, "symmetry": "Eu", "relative_intensity": null, "raman_active": false, "kinetic_energy": "O 59%, Sb 40%"}, {"frequency_cm-1": 472, "symmetry": "T2g", "relative_intensity": null, "raman_active": true, "kinetic_energy": "O 100%"}, {"frequency_cm-1": 479, "symmetry": "A2u", "relative_intensity": null, "raman_active": false, "kinetic_energy": "O 100%"}, {"frequency_cm-1": 508, "symmetry": "A1g", "relative_intensity": null, "raman_active": true, "kinetic_energy": "O 100%"}, {"frequency_cm-1": 618, "symmetry": "T1g", "relative_intensity": null, "raman_active": false, "kinetic_energy": "O 100%", "motion": "stretches Sb–O"}, {"frequency_cm-1": 706, "symmetry": "T1u", "relative_intensity": 100, "raman_active": false, "kinetic_energy": "O 93%", "motion": "stretches Sb–O"}, {"frequency_cm-1": 766, "symmetry": "T2u", "relative_intensity": null, "raman_active": false, "kinetic_energy": "O 95%", "motion": "stretches Sb–O"}, {"frequency_cm-1": 831, "symmetry": "T2g", "relative_intensity": null, "raman_active": true, "kinetic_energy": "O 100%", "motion": "stretches Sb–O"}]}, "ground_state": {"method": "r²SCAN", "program": "dft", "energy_above_hull_meV_per_atom": 0, "magnetic_order": "none"}, "notes_on_the_results": {"notes": ["The second strongest line, at 383 cm⁻¹, is 83% as strong as the strongest, so a small error could make them change places.", "The Born charges, as means over directions and each element's atoms, are 2.44 for Cd, 5.03 for Sb and −2.14 for O. A line's dipole needn't follow from the mean Born charges, since their principal values run from −3.06 to −1.53 for O. A flat surface's strongest phonon polariton, at which the permittivity is −1, lies at 767 cm⁻¹."]}, "run_times": {"this_property": ["r²SCAN DFPT Γ-point phonons, permittivity and Born charges with their ground state (22 atoms, 5×5×5 k-mesh, further k-points of its own for the field's response): 1.7 min on 16 vCPUs (AMD EPYC)."]}}